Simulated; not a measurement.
{"formula": "V6O5F19", "space_group": "P1", "property": "Bader charges", "method": {"name": "r²SCAN+U+rVV10 (U = 1 eV on V), with Bader's analysis of the density", "program": "our DFT code", "known_error": "In our tests on over 100 crystals, our DFT code's and VASP's mean charges of an element differed by 0.01 e in the median, and by about 0.3 e at most, in perchlorates, where our DFT code's match a calculation with all the electrons."}, "notes": ["Sites are numbered by element in the order of the structure's list, and are given only where an element's atoms differ by 0.05 e or more.", "A Bader charge is not an oxidation state: in a salt it's usually smaller, and in an alloy it also counts how the atoms share the space.", "Our own script averages the atoms' charges, and gives any maximum of the density on a bond between two like atoms of a non-metal or metalloid to those atoms.", "The remaining notes are on the crystal's structure and ground state.", "In our tests on five chlorides and bromides, the gap in r²SCAN with a U was up to 1.5 eV too narrow. We have tested no fluoride, whose gap may be several eV too narrow.", "r²SCAN+U+rVV10 can choose the wrong magnetic order, or give one to a crystal that really has none.", "A U can give moments to a compound with one d electron that really has none, as it does the metal SrVO₃, and VO₂, whose ions really pair."], "caution": "The crystal's structure or ground state is in some doubt; see the notes after the results.", "structure": {"cell": {"a": 5.505, "b": 5.507, "c": 12.14, "alpha": 76.87, "beta": 89.38, "gamma": 87.35}, "sites": [["V", "1a", 0, 0, 0], ["V", "1a", -0.0109, 0.2305, 0.3341], ["V", "1a", 0.4604, 0.7014, 0.3342], ["V", "1a", 0.4581, 0.0473, 0.6665], ["V", "1a", 0.5542, 0.5075, 1.0001], ["V", "1a", 0.958, 0.5478, 0.6666], ["O", "1a", 0.2624, 0.5007, 0.3343], ["O", "1a", 0.2659, 0.8465, 0.6666], ["O", "1a", 0.7529, 0.709, 1.0003], ["O", "1a", 0.764, 0.3486, 0.6668], ["O", "1a", 0.789, 0.2113, 0.9995], ["F", "1a", 0.0159, 0.9854, 0.8584], ["F", "1a", 0.0194, 0.6664, 0.524], ["F", "1a", 0.027, 0.3323, 0.1895], ["F", "1a", 0.2524, 0.9827, 0.3354], ["F", "1a", 0.251, 0.3307, 0.6648], ["F", "1a", 0.2731, 0.6784, 0.0008], ["F", "1a", 0.2622, 0.1664, 0], ["F", "1a", 0.5213, 0.4951, 0.8591], ["F", "1a", 0.5241, 0.1615, 0.524], ["F", "1a", 0.5144, 0.8299, 0.1923], ["F", "1a", 0.519, 0.6848, 0.4761], ["F", "1a", 0.5229, 0.3518, 0.1409], ["F", "1a", 0.5183, 0.0241, 0.8091], ["F", "1a", 0.7643, 0.0076, 0.3337], ["F", "1a", 0.7456, 0.4962, 0.3327], ["F", "1a", 0.7527, 0.8307, 0.6685], ["F", "1a", 1.0141, 0.8461, 0.1419], ["F", "1a", 1.0252, 0.5179, 0.809], ["F", "1a", 1.0226, 0.1916, 0.4788]], "relaxed_in": "r²SCAN+U+rVV10 (U = 1 eV on V)", "starting_structure": "a calculated one from the Materials Project"}, "values": {"mean_charges_e": {"V": 2.48, "O": -0.74, "F": -0.59}, "charges_of_unlike_sites_e": {"V1": 2.5, "V2": 2.43, "V3": 2.51, "V4": 2.48, "V5": 2.49, "V6": 2.48, "O1": -0.75, "O2": -0.69, "O3": -0.77, "O4": -0.69, "O5": -0.8, "F1": -0.55, "F2": -0.56, "F3": -0.56, "F4": -0.67, "F5": -0.67, "F6": -0.62, "F7": -0.58, "F8": -0.56, "F9": -0.56, "F10": -0.55, "F11": -0.55, "F12": -0.55, "F13": -0.56, "F14": -0.63, "F15": -0.67, "F16": -0.67, "F17": -0.55, "F18": -0.56, "F19": -0.56}, "mean_basin_volumes_Å3": {"V": 6.4, "O": 13.7, "F": 13.2}}, "ground_state": {"method": "r²SCAN+U+rVV10", "program": "our DFT code", "energy_above_hull_meV_per_atom": 19, "magnetic_order": "antiferromagnetic"}, "notes_on_the_results": {"notes": ["The remaining notes are on the crystal's structure and ground state.", "The crystal's relaxation moved far from the starting structure."]}, "run_times": {"this_property": ["Our DFT code, r²SCAN+U+rVV10 single point with Bader charges (60 atoms, 75 k-points, spin-polarised): 9.7 min on 16 vCPUs (Intel Xeon)."]}}